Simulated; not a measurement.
{"formula": "Zn(OH)2", "space_group": "P2_12_12_1", "property": "band gap", "method": {"name": "HSE06, without phonons or spin–orbit coupling, but for the values that name the coupling", "program": "dft"}, "caution": "The crystal's structure or ground state is in some doubt; see the notes after the results.", "values": {"band_gap_eV": 4.91, "gap_type": "direct", "valence_top_at": "Γ", "conduction_bottom_at": "Γ", "least_direct_gap_eV": 4.91, "band_gap_with_spin_orbit_eV": 4.91}, "structure": {"cell": {"a": 4.834, "b": 5.075, "c": 8.533}, "sites": [["Zn", "4a", 0.0717, 0.1471, 0.1238], ["O", "4a", 0.1155, 0.6176, 0.5789], ["O", "4a", 0.1759, 0.8175, 0.2238], ["H", "4a", 0.0325, 0.1391, 0.8427], ["H", "4a", 0.2487, 0.68, 0.1537]], "relaxed_in": "r²SCAN", "starting_structure": "a measured one, of the deuterated compound, from the Crystallography Open Database"}, "ground_state": {"method": "r²SCAN", "program": "dft", "energy_above_hull_meV_per_atom": 0, "band_gap_eV": 3.43, "magnetic_order": "none"}, "notes_on_the_results": {"notes": ["Spin–orbit coupling doesn't change the gap in r²SCAN on this structure, and so is taken not to change HSE06's.", "The remaining notes are on the crystal's structure and ground state.", "Only estimates put some other structures of this formula higher, so one may still be lower. They rest partly on a stored DFT result in the DFT code's r²SCAN+rVV10, shifted by a fit to the scale of the DFT code's r²SCAN, and partly on structures that a learned potential relaxed, and DFT didn't."], "on_the_method": {"known_error": "In our tests on crystals other than halides to which it gave 4 to 6 eV, HSE06 missed 14 measured band gaps by 0.4 eV on average, nearly always too narrow, and 28 edges of absorption by as much, either way."}}, "run_times": {"this_property": ["HSE06 single point with band energies (20 atoms, 24 k-points, bands at 5 k-points): 24 s on 16 vCPUs (AMD EPYC).", "r²SCAN+SOC single point with band energies (20 atoms, 48 k-points, with a search for the band edges over many further k-points): 23 s on 16 vCPUs (AMD EPYC).", "Together these used 13 vCPU-minutes.", "Of these, the runs added for a study of the band edges with spin–orbit coupling (methods run: r²SCAN+SOC) used 6.1 vCPU-minutes.", "A calculation may also rest on runs that weren't added for it."]}}